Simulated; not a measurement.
{"formula": "Sr2Cu2FeAlO7", "space_group": "Ima2", "property": "relaxed structure and formation energy", "method": {"name": "r²SCAN+U (U = 3 eV on Cu and 2.5 eV on Fe)", "program": "dft", "known_error": "On oxides, oxysalts and halides of mono- and divalent Cu in our tests, each left out of the fit of its elements' energies, it missed measured formation enthalpies by 0.02 eV per atom on average. Its competing phases and elements may have used any of our builds. Put on one zero, their energies agreed within 0.13 meV per atom in nine of ten, but about one magnetic run in fifty ended in another state."}, "notes": ["A learned potential took the relaxation's first steps, and DFT finished it. No distortion of lower symmetry was looked for, except any that an order of spins or orbitals brings, so the crystal may be unstable against one.", "The hull is built from a list of measured and predicted phases of these elements, in the same method. Most of those were relaxed by a learned potential and then loosely by DFT, which in a few left the potential's cell as it was.", "The energies of the metals with a U, and of O₂, F₂ and Cl₂, each have a shift that is fitted to measured formation enthalpies.", "A label such as O1 counts that element's sites, in the structure's order.", "In our tests on ten oxides and oxychlorides of divalent Cu, the gap in r²SCAN with a U missed measured ones by 0.4 eV on average, and was from 1.0 too narrow to 0.4 too wide.", "r²SCAN+U can choose the wrong magnetic order, or give one to a crystal that really has none.", "Where Cu is beyond divalent, the gap and the moments can be false: r²SCAN with a U gave both to LaCuO₃, whose films are paramagnetic metals (Wang et al., arXiv:2504.07369, 2025)."], "caution": "Some of these results are doubtful; see the notes after them.", "values": {"formation_energy_eV_per_atom": -2.167, "energy_above_hull_meV_per_atom": 81, "band_gap_eV": 1.9, "gap_is_direct": false, "least_direct_gap_eV": 1.95, "density_g_per_cm3": 5.13, "volume_Å3_per_atom": 12.38, "magnetic_order": "antiferromagnetic", "kind_of_order_is_decided_in_this_method": true, "net_moment_μB_per_formula_unit": 0.0, "dimensions_of_bonding": 3, "is_polar": true, "nearest_neighbours_Å": {"Al–O": 1.82, "Fe–O": 1.88, "Cu–O": 1.95, "Sr–O": 2.46}, "neighbours": {"Sr": "7 O at 2.46 to 2.95 Å [1 more O at 3.18 Å]", "Cu": "5 O (4 at 1.95 to 1.97 and 1 at 2.55 Å) and 1 Cu at 2.74 Å", "Fe": "4 O (2 at 1.88 and 2 at 1.90 Å) [FeO₄, with angles of 100, 102, 106 and 143°]", "Al": "4 O at 1.82 Å [AlO₄ tetrahedron, angles 94 to 119°]", "O1": "2 Fe at 1.90 Å (120° apart) and 2 Sr at 2.46 Å", "O2 and O3": "1 Al at 1.82 Å, 2 Cu at 1.95 to 1.97 Å and 1 Sr at 2.52 to 2.53 Å", "O4": "1 Fe at 1.88 Å, 4 Sr at 2.51 to 2.95 Å and 1 Cu at 2.55 Å"}, "shortest_distances_of_other_pairs_Å": {"Cu–Al": 2.97, "Sr–Cu": 3.29, "Fe–Fe": 3.3, "Sr–Fe": 3.34, "Sr–Al": 3.38, "Sr–Sr": 3.67, "Al–Al": 3.76}, "lowest_mixture_of_other_formulas": [{"formula": "Sr2Fe2O5", "space_group": "Ima2", "share_of_atoms": 0.346, "formation_energy_eV_per_atom": -2.415}, {"formula": "Sr3Al4O9", "space_group": "P-1", "share_of_atoms": 0.308, "formation_energy_eV_per_atom": -3.38, "structure_is_by_analogy": true}, {"formula": "CuO", "space_group": "C2/c", "share_of_atoms": 0.269, "formation_energy_eV_per_atom": -0.813, "structure_is_from": "the Materials Project"}, {"formula": "SrCuO2", "space_group": "Cmcm", "share_of_atoms": 0.077, "formation_energy_eV_per_atom": -1.993, "structure_is_from": "the Materials Project"}], "energy_above_that_mixture_meV_per_atom": 81}, "structure": {"cell": {"a": 22.808, "b": 5.348, "c": 5.278}, "sites": [["Sr", "8c", 0.1482, 0.0121, 0], ["Cu", "8c", 0.0601, 0.5008, 0.0074], ["Fe", "4b", 0.25, 0.565, 0.9564], ["Al", "4a", 0, 0, 0.0065], ["O", "4b", 0.25, 0.6077, 0.5985], ["O", "8c", 0.0536, 0.1784, 0.1858], ["O", "8c", 0.0546, 0.677, 0.331], ["O", "8c", 0.1719, 0.0299, 0.5172]], "relaxed_in": "r²SCAN+U (U = 3 eV on Cu and 2.5 eV on Fe)", "before_relaxation": {"source": "a calculated one from the Materials Project", "space_group": "C2", "cell": {"a": 23.808, "b": 5.309, "c": 5.407, "beta": 103.09}, "sites": [["Sr", "4c", 0.1488, 0, 0.1354], ["Sr", "4c", 0.1488, 0.5006, 0.6638], ["Cu", "4c", 0.0583, 0.003, 0.5579], ["Cu", "4c", 0.0584, 0.5015, 0.0611], ["Fe", "4c", 0.25, 0.4599, 0.316], ["Al", "2a", 0, 0.9969, 0], ["Al", "2b", 0, 0.5012, 0.5], ["O", "4c", 0.0529, 0.1816, 0.8752], ["O", "4c", 0.0529, 0.6829, 0.7339], ["O", "4c", 0.0552, 0.3283, 0.381], ["O", "4c", 0.0552, 0.8271, 0.2326], ["O", "4c", 0.1728, 0.0222, 0.7062], ["O", "4c", 0.1729, 0.5222, 0.1402], ["O", "4c", 0.25, 0.093, 0.3492]]}}, "notes_on_the_results": {"notes": ["The crystal's relaxation began in space group C2 with 26 atoms in the primitive cell, and ended within 0.03 Å of the higher symmetry of space group Ima2.", "Through its 7 O, Sr shares edges with 4 Sr, 4 Cu, 2 Fe and 1 Al, and corners with 5 Sr and 2 Fe. Through its 5 O, Cu shares edges with 4 Sr, and corners with 4 Cu (Cu–O–Cu 146 to 147°), 1 Fe and 4 Al. Through its 4 O, Fe shares edges with 4 Sr, and corners with 4 Sr, 2 Cu and 2 Fe (Fe–O–Fe 120°). Through its 4 O, Al shares edges with 2 Sr, and corners with 8 Cu.", "The formation energy is relative to fcc Sr (ferromagnetic in r²SCAN, unlike the real metal; the moments lower that metal by about 8 meV per Sr atom), Cu's fitted energy, Fe's fitted energy, fcc Al and O₂'s fitted energy.", "No other structure of this formula was found to lie lower.", "In rougher runs, whose k-points may differ, another magnetic order lies only 2.1 meV per Cu or Fe atom above the one that is given, and has a gap in r²SCAN+U that is about 0.3 eV narrower.", "Occupations of the d shells' natural orbitals, out of 1 for each spin, with U = 3 eV on Cu and 2.5 eV on Fe: Cu, majority 1.00 × 3, 0.98 × 2 and minority 1.00 × 3, 0.98, 0.41; Fe, majority 1.00, 0.99 × 3, 0.98 and minority 0.27, 0.21, 0.20, 0.15, 0.12.", "The electrons with a U may settle in several states, and this is the lowest that a search found in this cell.", "The band gap is indirect, from the zone-boundary point k = (0.5, 0.5, 0) to the zone-boundary point k = (0, 0.5, 0.5). The least direct gap lies at the zone-boundary point k = (0, 0.5, 0.5). Here k is in the reciprocal axes of the conventional cell."]}, "run_times": {"relaxation_and_ground_state": ["The learned potential PET-OMat, first guess at the structure, which DFT may not use (26 atoms): 12 s on 4 vCPUs (AMD EPYC).", "r²SCAN+U single point, 31 runs: from 12 s (26 atoms, 20 k-points, spin-polarised, light settings) to 73 s (52 atoms, 60 k-points, spin-polarised, light settings) on 16 vCPUs (AMD EPYC), summing to 21 min.", "r²SCAN+U search for the lowest filling of the orbitals, 2 runs (26 atoms, 9 k-points, spin-polarised, light settings): 49 s to 2.6 min each on 4 vCPUs (AMD EPYC).", "r²SCAN+U relaxation, 4 runs (26 atoms, spin-polarised): from 38 s (25 k-points, 7 steps) to 2.0 min (320 k-points, 2 steps) on 16 vCPUs (AMD EPYC), summing to 5.7 min.", "r²SCAN+U single point with band energies, 3 runs (26 atoms, 128 k-points, spin-polarised): from 81 s (bands at 15 k-points) to 1.9 min (bands at 106 k-points) on 16 vCPUs (AMD EPYC), summing to 4.8 min.", "Together these used 8.5 vCPU-hours."]}}